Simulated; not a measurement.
{"formula": "ZnSnAsP", "space_group": "Cc", "property": "Seebeck coefficient against doping and temperature", "of": {"carriers": "electrons"}, "method": {"name": "Boltzmann equation at a constant relaxation time, on r²SCAN's bands with spin–orbit coupling", "program": "The DFT code and BoltzTraP2 26.3.1", "known_error": "In our tests on 18 doped crystals with gaps under 1 eV in r²SCAN, it missed 76 measured coefficients by 24 μV/K in the median, and nine in ten by under 100."}, "notes": ["BoltzTraP2 interpolated the bands from 586 k-points that symmetry leaves distinct, and misses further points near the edges by about 1 meV.", "Each mass is that of one parabolic band with as many electrons and the same conductivity or Seebeck coefficient. Those are of the electrons alone, and count the undoped crystal's own among them.", "The values without an axis are for grains of all orientations side by side. In so low a symmetry the axes are the conductivity's principal ones, which are found anew at each doping and temperature.", "While one sign of carrier conducts, the coefficient depends on how the relaxation time changes with energy, and not on its length. The second set of values has scattering in proportion to the density of states, which in doped crystals missed measurements by more, nearly always falling short, and sometimes had the wrong sign.", "Doping only moves the Fermi level in the static crystal's bands, which is crude at 10²¹ per cm³. Phonon drag and polarons are left out, and whether the crystal can be so doped or so heated isn't calculated."], "caution": "Some of these results are doubtful; see the notes after them.", "structure": {"cell": {"a": 8.142, "b": 8.142, "c": 7.057, "beta": 125.21}, "sites": [["Zn", "4a", 0, 0.1351, 0], ["Sn", "4a", 0.0123, 0.3784, 0.5003], ["As", "4a", 0.1202, 0.1117, 0.7502], ["P", "4a", 0.1429, 0.3656, 0.2503]], "relaxed_in": "r²SCAN", "starting_structure": "a calculated one from the Open Quantum Materials Database"}, "values": {"net_doping_per_cm3": [1e+18, 1e+19, 1e+20, 1e+21], "seebeck_coefficient_microvolt_per_K": {"300 K": [-157, -51, -79, null], "600 K": [-257, -130, -136, null], "900 K": [-369, -237, -187, null]}, "seebeck_coefficient_with_scattering_by_density_of_states_microvolt_per_K": {"300 K": [-106, -12, 38, null], "600 K": [-181, -34, 58, null], "900 K": [-249, -82, 33, null]}, "seebeck_coefficient_by_axis_microvolt_per_K": {"best conducting": {"300 K": [-157, -51, -79, null], "600 K": [-256, -128, -136, null], "900 K": [-365, -235, -188, null]}, "second": {"300 K": [-157, -51, -80, null], "600 K": [-258, -132, -137, null], "900 K": [-372, -240, -190, null]}, "third": {"300 K": [-157, -51, -80, null], "600 K": [-257, -132, -136, null], "900 K": [-372, -237, -182, null]}}, "conductivity_over_relaxation_time_1e18_per_ohm_m_s": {"300 K": [0.38, 2.7, 14, null], "600 K": [0.32, 2.4, 14, null], "900 K": [0.24, 1.9, 13, null]}, "conductivity_over_relaxation_time_by_axis_1e18_per_ohm_m_s": {"best conducting": {"300 K": [0.41, 3.0, 15, null], "600 K": [0.35, 2.6, 15, null], "900 K": [0.26, 2.1, 13, null]}, "second": {"300 K": [0.38, 2.8, 15, null], "600 K": [0.32, 2.5, 14, null], "900 K": [0.25, 2.0, 13, null]}, "third": {"300 K": [0.34, 2.5, 13, null], "600 K": [0.29, 2.2, 13, null], "900 K": [0.22, 1.8, 11, null]}}, "undoped_seebeck_coefficient_microvolt_per_K": {"600 K": -408, "900 K": -262}, "undoped_seebeck_coefficient_with_scattering_by_density_of_states_microvolt_per_K": {"600 K": -589, "900 K": -387}, "undoped_seebeck_coefficient_by_axis_microvolt_per_K": {"best conducting": {"600 K": -325, "900 K": -210}, "second": {"600 K": -438, "900 K": -280}, "third": {"600 K": -484, "900 K": -309}}, "undoped_conductivity_over_relaxation_time_1e18_per_ohm_m_s": {"600 K": 0.0028, "900 K": 0.054}, "undoped_conductivity_over_relaxation_time_by_axis_1e18_per_ohm_m_s": {"best conducting": {"600 K": 0.0032, "900 K": 0.062}, "second": {"600 K": 0.0027, "900 K": 0.054}, "third": {"600 K": 0.0024, "900 K": 0.047}}, "undoped_carriers_of_each_sign_per_cm3": {"600 K": 7000000000000000.0, "900 K": 1.8e+17}, "fermi_level_above_the_conduction_band_bottom_eV": {"300 K": [0.04, 0.21, 0.42, null], "600 K": [-0.01, 0.17, 0.39, null], "900 K": [-0.1, 0.1, 0.34, null]}, "conductivity_mass_in_electron_masses": {"300 K": [0.075, 0.1, 0.2, null], "600 K": [0.088, 0.12, 0.2, null], "900 K": [0.12, 0.14, 0.22, null]}, "seebeck_mass_in_electron_masses": {"300 K": [0.065, 0.08, 0.6, null], "600 K": [0.077, 0.12, 0.57, null], "900 K": [0.14, 0.2, 0.61, null]}, "highest_power_factor_over_relaxation_time_1e10_W_per_m_K2_s": {"300 K": 11, "600 K": 37, "900 K": 73}, "doping_at_that_power_factor_per_cm3": {"300 K": 2e+20, "600 K": 3e+20, "900 K": 4e+20}, "seebeck_coefficient_at_that_power_factor_microvolt_per_K": {"300 K": -64, "600 K": -107, "900 K": -138}, "with_a_coefficient_of_at_least_100_microvolt_per_K": {"highest_power_factor_over_relaxation_time_1e10_W_per_m_K2_s": {"300 K": 0.94}, "doping_at_that_power_factor_per_cm3": {"300 K": 1e+18}, "seebeck_coefficient_at_that_power_factor_microvolt_per_K": {"300 K": -139}}, "gap_of_these_bands_eV": 0.71}, "ground_state": {"method": "r²SCAN", "program": "dft", "energy_above_hull_meV_per_atom": 2, "magnetic_order": "none"}, "notes_on_the_results": {"notes": ["The undoped crystal's own electrons and holes change the coefficient by 10 μV/K or more up to 10¹⁸ per cm³ at 900 K, and the second set's often at heavier doping and lower temperature too. Those values hang on the gap, and on giving electrons and holes the same relaxation time. r²SCAN usually makes a gap too narrow. HSE06 gives these bands a gap of 1.14 eV.", "The bands have a gap of 0.71 eV, against a gap of 0.76 eV without spin–orbit coupling.", "Within 0.3 eV of their bottom, the conduction bands have minima at Γ (one valley).", "The undoped values hang on the gap, and the coefficient above all on the assumption that electrons and holes have the same relaxation time. At 600 K they hold only for a perfect crystal, since a real one's defects can outnumber so few carriers. At 300 K the gap is too wide for the sums to give them.", "A null Seebeck coefficient at one doping is where the Fermi level would lie over 0.5 eV beyond the gap, which wasn't calculated.", "The highest power factor is sought among the dopings of 10¹⁷ to 10²¹ per cm³ that give the coefficient the carriers' own sign, and leave the Fermi level within 0.5 eV of the gap. At 600 and 900 K it is still rising at one of those limits. At 300 K its coefficient is under 100 μV/K in size, so the carriers' own conduction of heat would leave a poor thermoelectric.", "The remaining notes are on the crystal's structure and ground state.", "At its size, the gap in r²SCAN is typically 20 to 40% too narrow, by our tests, and can be under half the real one."]}, "run_times": {"this_property": ["r²SCAN+SOC single point with band energies, 4 runs (8 atoms, 100 k-points): from 41 s (bands at 63 k-points) to 82 s (bands at 231 k-points) on 16 vCPUs (Intel Xeon), summing to 4.1 min.", "BoltzTraP2, band interpolation and Boltzmann transport (8 atoms, 14 bands, 586 irreducible k-points): 29 s on 4 vCPUs (AMD EPYC).", "BoltzTraP2, band interpolation and search for valleys (8 atoms, 14 bands, 586 irreducible k-points): 26 s on 4 vCPUs (AMD EPYC).", "Together these used 70 vCPU-minutes."]}}